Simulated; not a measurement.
{"material": "amorphous Al₇₄Hf₁₃Mg₁₃ oxide", "family": "amorphous high-κ oxides", "design": {"base": "Al", "second": "Hf", "second_percent": 13, "third": "Mg", "third_percent": 13, "fourth": null, "fourth_percent": 0, "nitrogen": 0}, "nominal_atomic_percent": {"Al": 29.6, "Hf": 5.2, "Mg": 5.2, "O": 60.0}, "method": "One cell of this glass, which learned potentials quenched from the melt and DFT then relaxed. One cell's values scatter about the glass's. Springs kept the hot anions from pairing. So fast a quench leaves more disorder than a real glass has, and the composition may really crystallise or unmix. VASP then calculated the cells in r²SCAN+rVV10 at one k-point, without spin. A cell counts as relaxed if no force is over 0.15 eV/Å. A learned potential proposes how the ions follow a strain or a field, and directions in which it slides are pinned. That can leave one cell's modulus a fifth too high. The moduli are Voigt's averages, an upper bound. Neighbours are counted within 1.32 times the cation's usual distance to its three nearest anions, and their means are over the cations. The mean bond length averages each kind of bond's median. The formation energy is from the elements' crystals and molecules, whose runs had their own cutoff and k-meshes, with no correction. The electrons' responses are plain r²SCAN's. The spectrum is of independent electrons on a finer mesh, with the empty bands raised by HSE06's shift. Tauc's line is fitted where α is 30,000 to 200,000 per cm, and no gap is given where it ends well below the cells' lowest transitions. The index is at 633 nm, from ε∞ in a finite field, with that spectrum's dispersion.", "check_against_measurements": {"summary": "Against measurements on dense films and bulk glasses of oxides and oxynitrides, this method's mean error, and its root-mean-square error in a change, were: density 1% low and 5% (45 cases); Young's modulus 18% low and 21% (29 cases); index 1% high and 3% (34 cases); dielectric constant κ 3% low and 37% (76 cases); Tauc gap 13% low and 23% (31 cases, and 1 with no value). Over amorphous materials of all sorts, they were 1% high and 2% for 50 bond lengths, and 1% high and 13% for 53 coordination numbers. No formation energy or thermal conductivity was compared.", "properties": {"density": {"bar": "met", "least_change_taken_as_resolved": "12%"}, "Young's modulus": {"bar": "missed, with an error in a change of 21% (23% among films), against a bar of 11% and 64% for predicting no change", "least_change_taken_as_resolved": "26%"}, "refractive index": {"bar": "missed, with an error in a change of 4.1% among films, against a bar of 3.5% and 19% for predicting no change", "least_change_taken_as_resolved": "7%"}, "dielectric constant κ": {"bar": "missed, with an error in a change of 37% (45% among films), against a bar of 15% and 90% for predicting no change", "least_change_taken_as_resolved": "57%"}, "Tauc gap": {"bar": "missed, with an error in a change of 23%, against a bar of 9% and 39% for predicting no change", "least_change_taken_as_resolved": "26%"}, "mean bond length": {"bar": "missed, with an error in a change of 2.7% among films, against a bar of 2% and 22% for predicting no change", "least_change_taken_as_resolved": "4%"}, "mean coordination number": {"bar": "missed, with an error in a change of 13% (15% among films), against a bar of 10% and 69% for predicting no change", "least_change_taken_as_resolved": "17%"}}}, "atoms_in_the_cell": {"Al": 30, "Hf": 5, "Mg": 5, "O": 60}, "density_g_per_cm3": 4.235, "youngs_modulus_gpa": 165.964, "mean_coordination": 4.9, "mean_bond_length_angstrom": 1.904, "formation_energy_ev_per_atom": -3.272, "static_dielectric_constant": 9.94, "refractive_index": 1.745, "tauc_gap_ev": 5.844, "bulk_modulus_gpa": 138.194, "shear_modulus_gpa": 63.84, "electronic_dielectric_constant": 2.992, "hse06_gap_between_levels_at_gamma_ev": 5.364, "failures": [], "structure_from_the_learned_potential": {"cubic_cell_side_angstrom": 10.303, "positions_angstrom": {"Al": [[1.703, 7.975, 9.558], [7.859, 5.327, 8.082], [5.317, 5.132, 2.061], [0.481, 3.114, 1.089], [4.805, 4.647, 8.544], [6.955, 0.235, 5.111], [0.511, 9.067, 1.247], [7.525, 8.154, 7.549], [2.884, 0.203, 6.712], [7.674, 2.991, 6.202], [0.587, 2.118, 5.839], [9.312, 2.275, 8.689], [5.442, 0.634, 1.211], [3.394, 10.061, 9.399], [9.331, 1.656, 3.619], [4.92, 4.762, 5.297], [8.422, 0.667, 0.44], [9.783, 7.781, 5.742], [1.481, 9.869, 4.187], [5.937, 0.088, 7.498], [8.405, 4.549, 2.183], [3.852, 2.75, 0.685], [0.498, 5.621, 7.701], [2.531, 3.937, 6.088], [0.539, 6.243, 1.802], [2.376, 0.676, 1.418], [6.775, 3.309, 0.018], [10.168, 10.07, 7.941], [1.965, 6.941, 4.448], [8.839, 6.985, 10.174]], "Hf": [[3.559, 6.996, 7.241], [5.646, 7.802, 10.04], [7.064, 6.443, 4.738], [4.687, 8.633, 4.634], [8.146, 8.824, 2.647]], "Mg": [[2.237, 3.931, 3.142], [2.079, 2.723, 8.657], [2.99, 5.512, 0.617], [10.027, 4.785, 4.696], [4.038, 1.619, 4.074]], "O": [[2.599, 5.889, 5.705], [4.123, 4.44, 6.967], [1.367, 4.143, 7.483], [3.26, 7.795, 3.668], [1.187, 3.523, 4.896], [1.662, 9.768, 2.496], [9.232, 5.667, 1.113], [1.791, 7.065, 0.801], [10.189, 6.123, 6.117], [1.706, 6.791, 8.207], [3.905, 4.08, 1.886], [4.858, 6.396, 0.948], [4.933, 6.395, 8.576], [1.865, 9.678, 0.141], [7.645, 6.545, 6.7], [6.807, 4.3, 1.477], [9.225, 8.765, 7.133], [6.553, 9.18, 6.216], [9.559, 0.046, 1.624], [3.69, 8.772, 6.436], [1.056, 5.822, 3.469], [3.582, 3.989, 9.63], [8.185, 2.37, 10.184], [2.98, 1.462, 10.072], [7.4, 6.96, 9.037], [4.276, 0.479, 7.894], [4.021, 1.248, 2.097], [9.955, 7.87, 2.251], [6.854, 1.384, 6.523], [10.0, 1.432, 7.204], [5.576, 5.365, 3.711], [3.738, 3.518, 4.659], [8.187, 0.325, 3.915], [6.482, 4.327, 8.941], [9.374, 2.99, 2.297], [5.505, 2.175, 0.28], [7.078, 0.208, 1.482], [4.749, 9.638, 0.307], [6.579, 9.267, 8.665], [10.16, 8.236, 9.923], [8.378, 5.258, 3.747], [8.991, 2.761, 5.028], [2.956, 0.177, 4.891], [3.483, 8.279, 9.05], [1.679, 2.2, 1.986], [1.309, 4.625, 1.318], [0.397, 2.684, 9.712], [5.437, 0.291, 4.294], [9.453, 5.745, 8.818], [6.349, 8.059, 3.54], [5.117, 6.721, 5.699], [7.487, 7.886, 0.953], [1.624, 9.868, 7.851], [2.284, 1.969, 6.687], [0.987, 8.372, 5.02], [0.409, 0.927, 4.491], [6.576, 4.27, 5.777], [9.089, 0.408, 9.162], [8.507, 3.588, 7.645], [8.567, 7.889, 4.51]]}}, "structure_relaxed_by_dft": {"cubic_cell_side_angstrom": 10.296, "positions_angstrom": {"Al": [[1.704, 7.986, 9.525], [7.85, 5.319, 8.082], [5.307, 5.133, 2.062], [0.482, 3.122, 1.077], [4.803, 4.643, 8.538], [6.956, 0.233, 5.102], [0.529, 9.04, 1.237], [7.509, 8.139, 7.547], [2.875, 0.176, 6.717], [7.665, 2.989, 6.204], [0.601, 2.111, 5.846], [9.304, 2.272, 8.681], [5.444, 0.639, 1.237], [3.428, 10.056, 9.415], [9.333, 1.669, 3.629], [4.918, 4.758, 5.293], [8.423, 0.677, 0.448], [9.771, 7.774, 5.741], [1.48, 9.854, 4.178], [5.927, 0.084, 7.486], [8.398, 4.55, 2.184], [3.843, 2.755, 0.688], [0.498, 5.607, 7.702], [2.526, 3.945, 6.076], [0.535, 6.247, 1.801], [2.366, 0.682, 1.412], [6.771, 3.307, 0.027], [10.14, 10.052, 7.941], [1.958, 6.927, 4.443], [8.834, 6.984, 10.158]], "Hf": [[3.569, 6.987, 7.23], [5.645, 7.795, 10.038], [7.057, 6.445, 4.738], [4.679, 8.638, 4.618], [8.15, 8.821, 2.637]], "Mg": [[2.229, 3.928, 3.133], [2.083, 2.716, 8.641], [2.98, 5.533, 0.598], [10.016, 4.776, 4.7], [4.025, 1.621, 4.082]], "O": [[2.596, 5.879, 5.698], [4.115, 4.441, 6.962], [1.352, 4.12, 7.463], [3.255, 7.774, 3.662], [1.187, 3.512, 4.884], [1.667, 9.759, 2.486], [9.219, 5.67, 1.113], [1.778, 7.091, 0.8], [10.185, 6.118, 6.119], [1.729, 6.75, 8.221], [3.896, 4.083, 1.885], [4.848, 6.396, 0.953], [4.935, 6.387, 8.573], [1.869, 9.68, 0.124], [7.637, 6.534, 6.696], [6.799, 4.304, 1.482], [9.199, 8.755, 7.126], [6.541, 9.173, 6.202], [9.562, 0.026, 1.608], [3.706, 8.77, 6.434], [1.048, 5.807, 3.466], [3.577, 3.988, 9.62], [8.191, 2.383, 10.188], [2.986, 1.462, 10.061], [7.388, 6.949, 9.031], [4.269, 0.478, 7.897], [4.009, 1.25, 2.103], [9.952, 7.859, 2.246], [6.846, 1.381, 6.522], [9.999, 1.427, 7.204], [5.574, 5.365, 3.713], [3.734, 3.518, 4.654], [8.187, 0.339, 3.907], [6.476, 4.323, 8.941], [9.378, 2.999, 2.307], [5.501, 2.175, 0.294], [7.082, 0.217, 1.493], [4.758, 9.628, 0.334], [6.554, 9.244, 8.653], [10.155, 8.237, 9.896], [8.369, 5.256, 3.749], [8.982, 2.768, 5.031], [2.959, 0.156, 4.888], [3.495, 8.28, 9.039], [1.682, 2.213, 1.976], [1.308, 4.637, 1.3], [0.406, 2.678, 9.697], [5.437, 0.304, 4.283], [9.445, 5.74, 8.817], [6.344, 8.063, 3.528], [5.114, 6.725, 5.697], [7.49, 7.883, 0.945], [1.591, 9.811, 7.814], [2.291, 1.947, 6.681], [0.982, 8.36, 5.007], [0.416, 0.925, 4.492], [6.567, 4.267, 5.785], [9.058, 0.412, 9.151], [8.5, 3.582, 7.647], [8.559, 7.893, 4.507]]}}, "run_times": ["melt and quench on the learned potential PET-MAD-S 1.6 (with VASP's single points, to correct its pressure), 6 runs (100 to 103 atoms): 7,081 to 8,175 s each on 4 vCPUs (AMD EPYC).", "r²SCAN+rVV10 relaxation in VASP, 6 runs (100 to 103 atoms): 232 to 956 s each on 16 vCPUs (AMD EPYC, Intel Xeon).", "r²SCAN response to a field in VASP, 4 runs (100 to 103 atoms): 587 to 1,824 s each on 16 vCPUs (AMD EPYC, Intel Xeon).", "r²SCAN+rVV10 force constants in VASP, 4 runs (100 to 103 atoms): 550 to 1,174 s each on 16 vCPUs (AMD EPYC, Intel Xeon).", "r²SCAN+rVV10 elastic constants in VASP, 6 runs (100 to 103 atoms): 556 to 1,802 s each on 16 vCPUs (AMD EPYC, Intel Xeon).", "HSE06 levels in VASP, 4 runs (100 to 103 atoms): 139 to 210 s each on 16 vCPUs (AMD EPYC, Intel Xeon).", "r²SCAN optical spectrum in VASP, 4 runs (100 to 103 atoms): 403 to 924 s each on 16 vCPUs (AMD EPYC, Intel Xeon)."]}